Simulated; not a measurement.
{"formula": "Ag2CoScF7", "space_group": "Imma", "property": "dielectric response", "method": {"name": "r²SCAN+U (U = 2.3 eV on Co) finite displacements for the vibrations and the Born charges, by forces and Berry phases, and HSE06 perturbation theory for the electronic permittivity, at 0 K, in its magnetic order", "program": "dft", "known_error": "In our tests of this method on magnetic insulators in which HSE06 gave a value, most of them with a U, the electronic permittivity was typically 5% from the measured one (12 crystals, whose mean errors reached 10%), and the static one typically 7% (15, many measured at room temperature, whose mean errors reached 21%)."}, "notes": ["Perturbation theory here doesn't take r²SCAN with spin, so the electronic permittivity is HSE06's, on the same structure.", "The indices and the reflectance, at normal incidence, hold well below the gap and above the vibrations, and the polarisability is by Clausius and Mossotti's relation. A single permittivity is a mean over directions, and the single index and the reflectance follow from the mean electronic permittivity. The principal indices are listed lowest first, and the birefringence is their spread.", "Tensors have x along a and y in the plane of a and b, and a Born tensor is that of the atom at its site's listed position, with a row for each direction of the field. An element's sites are numbered in the structure's order.", "The listed frequencies are harmonic, at Γ and transverse, with each degenerate set given once, and a negative one is imaginary. Stability away from Γ wasn't calculated.", "The remaining notes are on the crystal's structure and ground state.", "In our tests on five chlorides and bromides, the gap in r²SCAN with a U was up to 1.5 eV too narrow. We have tested no fluoride, whose gap may be several eV too narrow.", "r²SCAN+U can choose the wrong magnetic order, or give one to a crystal that really has none."], "caution": "Some of these results are doubtful; see the notes after them.", "values": {"static_permittivity": null, "electronic_permittivity": 2.46, "ionic_permittivity": null, "refractive_index": 1.57, "principal_refractive_indices": [1.561, 1.566, 1.581], "birefringence": 0.021, "reflectance_below_the_gap": 0.049, "electronic_polarisability_Å3_per_formula_unit": 12.0, "static_permittivity_tensor": null, "electronic_permittivity_tensor": [[2.5, 0, 0], [0, 2.45, 0], [0, 0, 2.44]], "born_charges_e": [{"site": "Ag1", "mean": 1.37, "tensor": [[1.44, 0, 0], [0, 1.27, 0.12], [0, 0.13, 1.4]]}, {"site": "Ag2", "mean": 1.38, "tensor": [[1.46, 0, -0.15], [0, 1.45, 0], [-0.15, 0, 1.22]]}, {"site": "Co", "mean": 2.3, "tensor": [[2.34, 0, 0], [0, 2.27, 0], [-0.08, 0, 2.28]]}, {"site": "Sc", "mean": 3.72, "tensor": [[3.9, 0, 0], [0, 3.74, -0.27], [0, -0.26, 3.51]]}, {"site": "F1", "mean": -1.19, "tensor": [[-1.68, 0, 0], [0, -1.03, 0], [0, 0, -0.86]]}, {"site": "F2", "mean": -1.26, "tensor": [[-0.99, 0, 0], [0, -1.19, 0.26], [0, 0.25, -1.6]]}, {"site": "F3", "mean": -1.26, "tensor": [[-1.37, -0.4, -0.19], [-0.4, -1.33, -0.34], [-0.16, -0.29, -1.09]]}], "infrared_active_frequencies_cm-1": [-15, -14, -9, 38, 56, 57, 61, 65, 92, 94, 98, 101, 141, 141, 153, 157, 169, 194, 194, 203, 217, 231, 253, 263, 317, 330, 353, 366, 408, 411, 465, 475, 488, 512], "permittivity_that_each_adds": null, "other_optical_frequencies_cm-1": [-25, 52, 59, 85, 107, 125, 125, 137, 142, 142, 148, 178, 181, 190, 191, 195, 266, 272, 277, 283, 354, 377, 390, 394, 416, 492, 525, 535, 553], "highest_polar_longitudinal_frequency_cm-1": 594}, "structure": {"cell": {"a": 7.486, "b": 10.544, "c": 7.804}, "sites": [["Ag", "4a", 0, 0, 0], ["Ag", "4c", 0.25, 0.25, 0.25], ["Co", "4d", 0.25, 0.25, 0.75], ["Sc", "4b", 0, 0, 0.5], ["F", "4e", 0, 0.25, 0.8369], ["F", "8h", 0, 0.0941, 0.271], ["F", "16j", 0.1982, 0.1186, 0.5646]], "relaxed_in": "r²SCAN+U (U = 2.3 eV on Co)", "starting_structure": "a calculated one from the Materials Cloud three-dimensional crystals database, as copied in the data set Massive Atomic Diversity"}, "ground_state": {"method": "r²SCAN+U", "program": "dft", "energy_above_hull_meV_per_atom": 19, "magnetic_order": "antiferromagnetic"}, "notes_on_the_results": {"notes": ["The static permittivity is too unsure to count as a result. A polar vibration, at 15i cm⁻¹, is too near zero to tell whether the crystal would distort, since for such a vibration a real frequency under 20 cm⁻¹ can't be told from an imaginary one. From the electrons and the real vibrations alone, the static permittivity would be 8.14 along a, 9.12 along b and 11.4 along c, with a mean of 9.54.", "The lowest optical vibration's kinetic energy is 100% F, and the highest one's 100% F.", "By site, the lowest vibration's kinetic energy is 66% F3 and 34% F2.", "The structure's symmetry forbids piezoelectricity.", "For comparison, the crystal was relaxed again and calculated wholly in PBEsol, with a U of 3.32 eV on Co. Its volume there is 0.8% smaller. That gives a mean electronic permittivity of 2.91 and no firm static one, with the lowest vibration at 44i cm⁻¹. That relaxation, and any run in PBEsol with phonons or Berry phases, count in this record's times, but not in its values."]}, "run_times": {"this_property": ["r²SCAN+U finite-difference Γ-point phonons with their ground state (22 atoms, 48 k-points, spin-polarised): 57 min on 16 vCPUs (AMD EPYC).", "r²SCAN+U single point with Berry-phase polarisation, 22 runs (22 atoms, 4×4×4 k-mesh, spin-polarised): 85 s to 6.4 min each on 16 vCPUs, summing to 59 min.", "HSE06 single point (22 atoms, 16 k-points, spin-polarised): 3.0 min on 16 vCPUs (AMD EPYC).", "HSE06 DFPT permittivity and Born charges with their ground state (22 atoms, 16 k-points, spin-polarised): 15 min on 32 vCPUs (Intel Xeon).", "PBEsol+U single point, 4 runs (22 atoms, spin-polarised): from 11 s (16 k-points, light settings) to 23 s (3×3×3 k-mesh) on 4 vCPUs (AMD EPYC), summing to 62 s.", "PBEsol+U search for the lowest filling of the orbitals, 2 runs (22 atoms, 2×2×2 k-mesh, spin-polarised, light settings): 19 s to 1.7 min each on 4 vCPUs (AMD EPYC).", "PBEsol+U relaxation, 2 runs (22 atoms, spin-polarised): 17 s (3×3×3 k-mesh, 7 steps) and 21 s (5×5×5 k-mesh, 2 steps) on 16 vCPUs (AMD EPYC).", "PBEsol+U single point with band energies, 2 runs (22 atoms, 5×5×5 k-mesh, spin-polarised): 17 s (bands at 15 k-points) and 38 s (bands at 78 k-points) on 16 vCPUs (AMD EPYC).", "PBEsol+U DFPT Γ-point phonons, permittivity and Born charges with their ground state (22 atoms, 48 k-points, 96-point k-mesh for the field's response in a reduced basis, spin-polarised): 42 min on 16 vCPUs (AMD EPYC).", "Together these used 51 vCPU-hours."]}}